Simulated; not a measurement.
{"formula": "TaMn2Pt3", "space_group": "P4/mmm", "property": "relaxed structure and formation energy", "method": {"name": "r²SCAN", "program": "our DFT code", "known_error": "On magnetic metals in our tests, it missed measured formation enthalpies by 0.08 eV per atom and volumes by 2% on average. Its competing phases and elements may have used any of our builds. Put on one zero, their energies agreed within 0.13 meV per atom in nine of ten, but about one magnetic run in fifty ended in another state."}, "notes": ["A learned potential took the relaxation's first steps, and DFT finished it. No distortion of lower symmetry was looked for, except any that an order of spins or orbitals brings, so the crystal may be unstable against one.", "The values with spin–orbit coupling rest on a further run, with no atom moved and the spins started along c. All the others leave it out. In our tests on six compounds, our DFT code and VASP differed by 0.01 eV per atom on average in the coupling's effect on the formation energy.", "The hull is built from a list of measured and predicted phases of these elements, in the same method. Most of those were relaxed by a learned potential and then loosely by DFT, which in a few left the potential's cell as it was.", "In our tests the cohesive energies of 22 transition metals missed by 0.4 eV per atom on average, and a compound carries its elements' errors in proportion.", "The states at the Fermi level are averaged over about 0.1 eV.", "A label such as Pt1 counts that element's sites, in the structure's order.", "The formation energy is relative to bcc Ta, antiferromagnetic δ-Mn (lower in r²SCAN than its usual form) and fcc Pt.", "Our list of phases has no other structure of this formula, so none was compared.", "r²SCAN can give a metal moments that are too large, or that the real one lacks, and can choose the wrong order.", "r²SCAN's large moments on Mn made several metals' volumes over 5% too large in our tests."], "structure": {"cell": {"a": 2.826, "c": 11.428}, "sites": [["Ta", "1a", 0, 0, 0], ["Mn", "2g", 0, 0, 0.3394], ["Pt", "1d", 0.5, 0.5, 0.5], ["Pt", "2h", 0.5, 0.5, 0.1733]], "relaxed_in": "r²SCAN", "before_relaxation": {"source": "a calculated one from the Alexandria database", "space_group": "P4/mmm", "cell": {"a": 2.885, "c": 11.207}, "sites": [["Ta", "1a", 0, 0, 0], ["Mn", "2g", 0, 0, 0.3409], ["Pt", "1d", 0.5, 0.5, 0.5], ["Pt", "2h", 0.5, 0.5, 0.1748]]}}, "values": {"formation_energy_eV_per_atom": -0.731, "energy_above_hull_meV_per_atom": 6, "cohesive_energy_eV_per_atom": 5.97, "band_gap_eV": 0.0, "states_at_fermi_level_per_eV_per_atom": 0.23, "unenhanced_sommerfeld_coefficient_mJ_per_K2_per_mol_of_atoms": 0.55, "density_g_per_cm3": 15.94, "volume_Å3_per_atom": 15.21, "magnetic_order": "antiferromagnetic", "kind_of_order_is_decided_in_this_method": true, "net_moment_μB_per_formula_unit": 0.0, "formation_energy_with_spin_orbit_eV_per_atom": -0.715, "band_gap_with_spin_orbit_eV": 0.0, "states_at_fermi_level_with_spin_orbit_per_eV_per_atom": 0.25, "dimensions_of_bonding": 3, "is_polar": false, "nearest_neighbours_Å": {"Mn–Pt": 2.71, "Ta–Pt": 2.81}, "neighbours": {"Ta": "8 Pt at 2.81 Å and 4 Ta at 2.83 Å [cuboctahedron]", "Mn": "8 Pt (4 at 2.71 and 4 at 2.76 Å) and 4 Mn at 2.83 Å [cuboctahedron]", "Pt1": "8 Mn at 2.71 Å and 4 Pt at 2.83 Å [cuboctahedron]", "Pt2": "4 Mn at 2.76 Å, 4 Ta at 2.81 Å and 4 Pt at 2.83 Å [cuboctahedron]"}, "shortest_distances_of_other_pairs_Å": {"Ta–Mn": 3.88}, "lowest_mixture_of_other_formulas": [{"formula": "MnPt", "space_group": "P4/mmm", "share_of_atoms": 0.667, "formation_energy_eV_per_atom": -0.76, "structure_is_from": "the Materials Project"}, {"formula": "TaPt", "space_group": "P4/mmm", "share_of_atoms": 0.333, "formation_energy_eV_per_atom": -0.69, "structure_is_by_analogy": true}], "energy_above_that_mixture_meV_per_atom": 6}, "notes_on_the_results": {"notes": ["Its electrons could fill whole bands, but these overlap the next by at least 1.80 eV."]}, "run_times": {"relaxation_and_ground_state": ["The learned potential PET-OMat, first guess at the structure, which DFT may not use (6 atoms): 8 s on 4 vCPUs (AMD EPYC).", "Our DFT code, r²SCAN single point, 18 runs (spin-polarised): from 9 s (6 atoms, 98 k-points) to 73 s (12 atoms, 216 k-points, light settings) on 4 vCPUs (Intel Xeon), summing to 9.4 min.", "Our DFT code, r²SCAN single point (12 atoms, 486 k-points, spin-polarised): 8 s on 16 vCPUs (AMD EPYC).", "Our DFT code, r²SCAN relaxation, 3 runs (spin-polarised): from 10 s (12 atoms, 196 k-points, 5 steps) to 13 s (6 atoms, 864 k-points, 4 steps) on 16 vCPUs, summing to 34 s.", "Our DFT code, r²SCAN single point with band energies (12 atoms, 486 k-points, bands at 126 k-points, spin-polarised): 15 s on 16 vCPUs (AMD EPYC).", "Our DFT code, r²SCAN single point with density of states (12 atoms, 150 k-points, 1,200-point k-mesh for the density of states, spin-polarised): 11 s on 16 vCPUs (AMD EPYC).", "Our DFT code, r²SCAN+SOC single point with density of states (12 atoms, 150 k-points, 1,200-point k-mesh for the density of states): 36 s on 16 vCPUs (AMD EPYC).", "Together these used 66 vCPU-minutes."]}}